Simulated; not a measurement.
{"formula": "Y6AlTe3Se2", "space_group": "C2/m", "property": "electric field gradients and quadrupole couplings", "method": {"name": "r²SCAN+rVV10", "program": "dft", "known_error": "In our tests on 74 crystals, 83 quadrupole couplings of various elements lay typically 10% from the measured ones, and within 25% four times in five, though small ones can be far off."}, "notes": ["The gradients are for atoms at rest. Vzz is the tensor's principal value of largest size. A coupling is the size of eQVzz/h, for the isotope's tabulated quadrupole moment Q (Stone, IAEA, INDC(NDS)-0833, 2021). A site's number counts its element's sites in the structure's order.", "Spin–orbit coupling is left out, which can move the gradients at and beside Te. In our tests it moved some heavy elements' by next to nothing, and Bi's in Bi₂Se₃ by over half."], "caution": "Some of these results are doubtful; see the notes after them.", "structure": {"cell": {"a": 18.633, "b": 4.177, "c": 8.602, "beta": 104.76}, "sites": [["Y", "4i", 0.1588, 0, 0.0946], ["Y", "4i", 0.1722, 0, 0.5667], ["Y", "4i", 0.496, 0, 0.7637], ["Al", "2a", 0, 0, 0], ["Te", "2c", 0, 0, 0.5], ["Te", "4i", 0.3307, 0, 0.1699], ["Se", "4i", 0.3318, 0, 0.6651]], "relaxed_in": "r²SCAN+rVV10", "starting_structure": "a calculated one from the Alexandria database"}, "values": {"sites": {"Y1": {"Vzz_1e21_V_per_m2": -5.55, "asymmetry": 0.09}, "Y2": {"Vzz_1e21_V_per_m2": 0.48, "asymmetry": 0.88}, "Y3": {"Vzz_1e21_V_per_m2": 5.36, "asymmetry": 0.07}, "Al": {"Vzz_1e21_V_per_m2": 1.16, "asymmetry": 0.35, "Vzz_axis": "along b", "isotope": "27Al", "quadrupole_coupling_size_MHz": 4.13, "highest_NQR_line_MHz": 1.21}, "Te1": {"Vzz_1e21_V_per_m2": 4.26, "asymmetry": 0.85}, "Te2": {"Vzz_1e21_V_per_m2": 3.64, "asymmetry": 0.39}, "Se": {"Vzz_1e21_V_per_m2": 0.46, "asymmetry": 0.78}}}, "ground_state": {"method": "r²SCAN+rVV10", "program": "dft", "energy_above_hull_meV_per_atom": 49, "magnetic_order": "none"}, "notes_on_the_results": {"notes": ["By Löwdin's projections, Al's p orbital along the axis of Vzz holds 0.84 electrons, and the two across it 0.94 each on average. These counts move charge from anions to cations, so they compare only between sites with like neighbours, and to about 0.03 electron. In our tests an imbalance of under 0.2 electron followed the gradient poorly.", "At Y1, Y2, Y3, Te1, Te2 and Se, a coarser mesh of k-points may change the gradient by up to a quarter, or by 0.04 × 10²¹ V/m² where it is small.", "Where the asymmetry is near 1, Vzz's sign and axis say little."]}, "run_times": {"this_property": ["r²SCAN+rVV10 single point with electric field gradients, 2 runs (12 atoms): 19 s (288 k-points) and 34 s (600 k-points) on 16 vCPUs.", "r²SCAN+rVV10 single point (12 atoms, 288 k-points): 23 s on 16 vCPUs (AMD EPYC).", "Together these used 20 vCPU-minutes."]}}